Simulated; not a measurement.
{"formula": "Sr3Ru4Sn4", "space_group": "I-43m", "property": "electric field gradients and quadrupole couplings", "method": {"name": "r²SCAN", "program": "dft", "known_error": "In our tests on 74 crystals, 83 quadrupole couplings of various elements lay typically 10% from the measured ones, and within 25% four times in five, though small ones can be far off."}, "notes": ["The gradients are for atoms at rest. Vzz is the tensor's principal value of largest size. A coupling is the size of eQVzz/h, for the isotope's tabulated quadrupole moment Q (Stone, IAEA, INDC(NDS)-0833, 2021).", "Spin–orbit coupling is left out, which can move the gradients at and beside Sn. In our tests it moved some heavy elements' by next to nothing, and Bi's in Bi₂Se₃ by over half."], "caution": "Some of these results are doubtful; see the notes after them.", "values": {"sites": {"Sr": {"Vzz_1e21_V_per_m2": -11.9, "asymmetry": 0.0, "isotope": "87Sr", "quadrupole_coupling_size_MHz": 87.9, "highest_NQR_line_MHz": 14.7}, "Ru": {"Vzz_1e21_V_per_m2": -2.46, "asymmetry": 0.0, "Vzz_axis": "along ⟨111⟩ (towards a neighbouring Sn)", "isotope": "101Ru", "quadrupole_coupling_size_MHz": 27.4, "highest_NQR_line_MHz": 8.22}, "Sn": {"Vzz_1e21_V_per_m2": -16.5, "asymmetry": 0.0}}}, "structure": {"cell": {"a": 8.117}, "sites": [["Sr", "6b", 0, 0.5, 0.5], ["Ru", "8c", 0.1184, 0.1184, 0.1184], ["Sn", "8c", 0.3044, 0.3044, 0.3044]], "relaxed_in": "r²SCAN", "starting_structure": "a calculated one from the Open Quantum Materials Database"}, "ground_state": {"method": "r²SCAN", "program": "dft", "energy_above_hull_meV_per_atom": 83, "magnetic_order": "none"}, "notes_on_the_results": {"notes": ["Among the atoms of Ru, Vzz lies along 4 different directions.", "By Löwdin's projections, Ru's d orbitals hold 7.49 electrons, and dxy + dx²−y² − (dxz + dyz)/2 − dz² is +0.18, with z along the axis of Vzz. These counts move charge from anions to cations, so they compare only between sites with like neighbours, and to about 0.03 electron. A positive imbalance makes Vzz more positive, but uneven p orbitals, which aren't counted, often outweigh it.", "At Sr and Sn, a coarser mesh of k-points may change the gradient by up to a quarter, or by 0.04 × 10²¹ V/m² where it is small."]}, "run_times": {"this_property": ["r²SCAN single point with electric field gradients, 2 runs (11 atoms): 12 s (7×7×7 k-mesh) and 19 s (9×9×9 k-mesh) on 4 vCPUs (AMD EPYC).", "r²SCAN single point (11 atoms, 7×7×7 k-mesh): 23 s on 4 vCPUs (AMD EPYC).", "Together these used 3.6 vCPU-minutes."]}}